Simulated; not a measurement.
{"step": "CH3NHC* → CH3NC* + H*", "face": "Ir(111)", "about": "Part of a network of reactions for the thermal atomic layer deposition of Ir on itself. The slab was cut from the crystal at rev-vdW-DF2's lattice (a = 3.859 Å), and is 11.1 Å thick, with its lowest 67% of atoms held. In rev-vdW-DF2's tests of this slab with Cl, CO and an adatom, a finer k-mesh than the energies' moved an energy of adsorption by up to 0.02 eV (1.0%), a wider cell (where the site was the same) by 0.05 eV (2.3%), and more held layers by 0.06 eV (2.9%), where the percentages are of those energies' mean size.", "method": "Plane-wave PAW DFT in our DFT code. rev-vdW-DF2 made the structures and vibrations, from starts that learned potentials proposed, and r²SCAN+rVV10, optB88-vdW and RPBE are single points on those structures. optB88-vdW is close kin to rev-vdW-DF2, so their agreement shows little, and RPBE has no dispersion, so it binds large fragments too weakly. A star marks what is adsorbed. Each fragment is alone in its cell on a clean face, where a film that grows is crowded and rough. Energies are electronic, with no zero-point energy unless they say so. The slab is Ir96, with its lowest 64 atoms held, in a cell of 1.03 nm² by 30 Å, with a dipole correction. Its k-mesh is 2×2 shifted for structures and 3×3 shifted for energies, which are extrapolated from a Gaussian smearing of 0.2 eV. Each energy had a search for lower electronic states. rev-vdW-DF2's also tested for a magnet, and the other methods have spin only where it found one. Wavenumbers are with the slab held still, so by the reduced mass the stretch of a bond to one of its atoms is too low, by up to about half where that atom is much the lighter. Reactants and products are each at their lowest found, and apart, from runs that aren't among those timed here. Atoms count as bonded within 1.22 times the sum of their covalent radii plus 0.1 Å, and hollows of different stacking aren't told apart.", "search": "The learned potential PET-MAD began 18 scans and 40 guesses with the bonds half made, and refined the lowest, which it also tried at 24 other places. Another learned potential climbed from 32 copies of the lowest tops. DFT tried 2 of the lowest paths, and a lower one may exist. Moves between sites and conformers are taken to be faster than the step. One calculator jumped between all these structures, which is the likely cause of any warning on its trajectory's energy.", "known_errors": ["Against 15 barriers of small molecules on Ru, Rh, Ir and NiAl, derived from measurements (three are those of functionals that match molecular beams, one of them RPBE), the mean absolute error was 0.41 eV (46% of the mean size) in rev-vdW-DF2, 0.50 (55%) in r²SCAN+rVV10, 0.35 (39%) in optB88-vdW and 0.16 (18%) in RPBE. On average rev-vdW-DF2 put the 7 from the gas 0.56 eV (77%) too low, the 5 splittings on the surface 0.29 eV (31%) too low and the 3 recombinations 0.28 eV (22%) too high. In rev-vdW-DF2, 29 differences between them of over 0.2 eV (0.87 on average) were 58% off, and 86% had the right sign. So rev-vdW-DF2 missed our pass mark (0.2 eV and 25%, with differences under 50% off and 85% right in sign). RPBE met it. Trends between faces are barely tested. No measured case had a halogen, a precursor or a large ligand, or was on Mo or a silicide.", "A random 162 steps were searched again on PET-MAD alone, about three times as hard and from another seed. In rev-vdW-DF2 its top was over 0.1 eV lower (about 14% of a typical barrier) in 24, and that much higher in 11. Only 10 of the lower ones were converged saddles that lead to the products, and those were at most 0.5 eV lower.", "As a test of the program alone, VASP made r²SCAN+rVV10 single points on the same structures for 1099 steps of smaller fragments without spin. Its barriers differed from our DFT code's by a mean 0.004 eV (0.6% of their mean size), and by at most 0.03."], "outcome": "The top is a saddle that was converged on DFT's forces, with a negative curvature along its mode. DFT relaxations from its two sides gave the structures before and after it. Those could stop at 0.05 eV/Å, so either may be a shelf and no true minimum.", "top_above_the_reactants_eV": {"rev-vdW-DF2": 1.28, "r²SCAN+rVV10": 1.29, "optB88-vdW": 1.35, "RPBE": 1.46, "range": "0.18 eV, 13% of their mean size (0.07 eV without RPBE)"}, "reaction_energy_eV": {"rev-vdW-DF2": 0.41, "r²SCAN+rVV10": 0.37, "optB88-vdW": 0.33, "RPBE": 0.17, "range": "0.24 eV, 75% of their mean size (0.08 eV without RPBE)", "signs": "agree"}, "rates": {"about": "By transition-state theory, at kT/h over the highest in free energy of the top and the two sides, with no tunnelling, diffusion or count of equivalent paths. Where two fragments meet, a constant is per site, and is to be multiplied by both coverages. The adsorbate's atoms vibrate harmonically on a rigid slab, with imaginary modes and those under 50 cm⁻¹ raised to that, which understates the entropy of what is loosely bound.", "°C": [200, 300, 400], "forward": {"rev-vdW-DF2_zero_point_change_to_the_top_eV": -0.19, "rev-vdW-DF2_prefactor_over_the_top_at_300_°C_per_s": "6.9e+11", "log10_rate_constant_per_s": {"rev-vdW-DF2": [0.2, 2.2, 3.7], "r²SCAN+rVV10": [0.1, 2.1, 3.6], "optB88-vdW": [-0.5, 1.6, 3.2], "RPBE": [-1.7, 0.7, 2.4], "range": [1.9, 1.5, 1.3], "range_without_RPBE": [0.7, 0.6, 0.5]}}, "backward": {"rev-vdW-DF2_zero_point_change_to_the_top_eV": -0.07, "rev-vdW-DF2_prefactor_over_the_top_at_300_°C_per_s": "5.2e+10", "log10_rate_constant_per_s": {"rev-vdW-DF2": [2.2, 3.7, 4.7], "r²SCAN+rVV10": [1.7, 3.2, 4.3], "optB88-vdW": [0.6, 2.3, 3.5], "RPBE": [-2.3, 0.0, 1.5], "range": [4.5, 3.7, 3.2], "range_without_RPBE": [1.6, 1.4, 1.2]}}}, "in_rev-vdW-DF2": {"apart": {"CH3NHC*": "C to 3 Ir", "CH3NC*": "C to 1 Ir", "H*": "H to 1 Ir"}, "along_the_path": {"before": {"eV_against_the_top_on_the_structures_mesh": -1.29, "parting_N2–H3_Å": 1.02, "bonded": "C to 3 Ir"}, "top": {"eV_against_the_top_on_the_structures_mesh": 0.0, "parting_N2–H3_Å": 1.44, "bonded": "C to 3 Ir; N to 1 Ir; H to 1 Ir"}, "after": {"eV_against_the_top_on_the_structures_mesh": -0.72, "parting_N2–H3_Å": 2.97, "bonded": "C to 3 Ir; N to 1 Ir; H to 1 Ir"}}, "at_the_top": {"bonds_to_the_slab_Å": {"C1–Ir(s)": [2.0, 2.01, 2.13], "N2–Ir(s)": [2.24], "H3–Ir(s)": [1.86]}, "own_bonds_Å": {"C1–N2": 1.35, "N2–C4": 1.46, "C4–H5": 1.1, "C4–H6": 1.1, "C4–H7": 1.1}, "bader_charge_e": -0.22, "bader_charges_e": {"C1": 0.12, "N2": -1.02, "H3": 0.21, "C4": 0.33, "H5": 0.04, "H6": 0.04, "H7": 0.04}, "work_function_eV": {"clean": 5.75, "with_it": 5.02}, "d_band_centre_of_the_bonded_atoms_when_clean_eV": -2.13, "largest_move_of_a_slab_atom_Å": 0.14, "wavenumbers_cm-1": "1444i 115 131 182 280 317 349 453 631 756 942 1072 1095 1144 1289 1392 1423 1425 2925 2996 3035", "structure_Å": "C1 0.00 0.00 1.27; N2 -1.04 -0.23 2.10; H3 -2.05 0.69 1.63; C4 -1.06 -1.16 3.22; H5 -2.10 -1.39 3.46; H6 -0.52 -2.09 2.96; H7 -0.58 -0.68 4.09; Ir(s) -1.45 -0.94 0.01; Ir(s) 1.38 -0.91 0.13; Ir(s) -0.01 1.57 0.04; Ir(s) -2.76 1.48 0.10"}}, "run_times": ["a search for a fragment's poses with the learned potential PET-MAD (103 atoms): 564 s on 16 vCPUs (AMD EPYC).", "a search for a step's saddles with the learned potential PET-MAD (103 atoms): 1,157 s on 16 vCPUs (AMD EPYC).", "rev-vdW-DF2 search for a saddle and its ends in our DFT code, with the learned potential PET-MAD choosing the steps (103 atoms): 1,331 s on 16 vCPUs (Intel Xeon).", "rev-vdW-DF2 relaxation of a slab in our DFT code (96 atoms): 58 s on 16 vCPUs (AMD EPYC).", "rev-vdW-DF2 single point on a slab in our DFT code, with a search for lower electronic states, 3 runs (96 to 103 atoms): 37 to 534 s each on 16 vCPUs (AMD EPYC).", "r²SCAN+rVV10 single point on a slab in our DFT code, with a search for lower electronic states, 2 runs (96 to 103 atoms): 276 to 281 s each on 16 vCPUs (AMD EPYC).", "optB88-vdW single point on a slab in our DFT code, with a search for lower electronic states, 2 runs (96 to 103 atoms): 70 to 304 s each on 16 vCPUs (AMD EPYC, Intel Xeon).", "RPBE single point on a slab in our DFT code, with a search for lower electronic states, 2 runs (96 to 103 atoms): 52 to 75 s each on 16 vCPUs (AMD EPYC).", "searches for saddles and their ends with a learned potential, and not DFT (103 atoms): 21 s on one shared H100.", "rev-vdW-DF2 force constants of an adsorbate by finite differences in our DFT code, 2 runs (103 atoms): 619 to 2,068 s each on 16 vCPUs (AMD EPYC, Intel Xeon)."]}